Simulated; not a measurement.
{"formula": "Bi2ZnTiO6", "space_group": "P4mm", "property": "effective masses", "method": {"name": "r²SCAN without spin–orbit coupling or phonons, as the bare bands' conductivity masses, averaged over each edge's carriers at 300 K", "program": "The DFT code and BoltzTraP2 26.3.1", "known_error": "Without spin–orbit coupling, masses in compounds of Tl, Pb, Bi, Po or At can be far off, and in our tests on two lead chalcogenides were about four times the measured ones or more."}, "notes": ["A carrier's mass is the harmonic mean over directions.", "The distance to the next band is the least at one k-point, among the states within 0.1 eV of the edge.", "Spin–orbit coupling on its heavy atoms can change the masses markedly.", "The remaining notes are on the crystal's structure and ground state.", "The gap in r²SCAN is typically 20 to 30% too narrow, by our tests.", "With spin–orbit coupling a gap in r²SCAN is usually too narrow, so it needn't be nearer the real one than the gap without."], "structure": {"cell": {"a": 5.257, "c": 4.869}, "sites": [["Bi", "2c", 0.5, 0, 0], ["Zn", "1a", 0, 0, 0.4471], ["Ti", "1b", 0.5, 0.5, 0.4179], ["O", "1a", 0, 0, 0.8335], ["O", "1b", 0.5, 0.5, 0.7812], ["O", "4d", 0.257, 0.257, 0.2765]], "relaxed_in": "r²SCAN", "starting_structure": "a calculated one from the Alexandria database"}, "values": {"electron_mass_mₑ": 0.4, "electron_masses_by_direction_mₑ": {"in the ab plane": 0.37, "along c": 0.47}, "electron_density_of_states_mass_mₑ": 0.39, "effective_density_of_conduction_states_at_300_K_per_cm3": 6.2e+18, "conduction_bottom_at": "Z", "distance_to_the_next_conduction_band_eV": 0.86, "hole_mass_mₑ": 0.95, "hole_masses_by_direction_mₑ": {"in the ab plane": 0.65, "along c": 10}, "hole_density_of_states_mass_mₑ": 2.6, "effective_density_of_valence_states_at_300_K_per_cm3": 1.1e+20, "valence_top_at": "M", "distance_to_the_next_valence_band_eV": 0.0}, "ground_state": {"method": "r²SCAN", "program": "dft", "energy_above_hull_meV_per_atom": 60, "magnetic_order": "none"}, "notes_on_the_results": {"notes": ["Two bands meet at the valence top, to within 5 meV.", "The remaining notes are on the crystal's structure and ground state.", "Another structure of this formula, one from the Materials Project in space group Cm, lies 25 meV per atom below the crystal."]}, "run_times": {"this_property": ["r²SCAN single point with band energies, 2 runs (10 atoms, 72 k-points): 8 s (bands at 1 k-point) and 19 s (bands at 54 k-points) on 4 vCPUs (Intel Xeon).", "r²SCAN single point with band energies, 5 runs (10 atoms, 72 k-points): from 8 s (bands at 187 k-points) to 21 s (bands at 320 k-points) on 16 vCPUs (Intel Xeon), summing to 65 s.", "BoltzTraP2, band interpolation and Boltzmann transport (10 atoms, 3 bands, 624 irreducible k-points): 26 s on 4 vCPUs (AMD EPYC).", "Together these used 21 vCPU-minutes."]}}